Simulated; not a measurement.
{"material": "amorphous B₇₅N₂₅ at 3.126 g/cm³", "family": "covalent amorphous films", "design": {"base": "B", "second": "N", "second_percent": 25, "third": null, "third_percent": 0, "fourth": null, "fourth_percent": 0, "packing": 105}, "nominal_atomic_percent": {"B": 75.0, "N": 25.0}, "method": "One cell of this glass, which learned potentials quenched from the melt and DFT then relaxed. One cell's values scatter about the glass's. Springs hindered gas molecules from forming while it was hot, and where there is Si they also hinder any O from bonding to C or H. The density is an input. So fast a quench leaves far more dangling bonds than a real film has, and the composition may really crystallise or unmix. VASP then calculated the cells in r²SCAN+rVV10 at one k-point, without spin. A cell counts as relaxed if no force is over 0.15 eV/Å. A learned potential proposes how the ions follow a strain or a field, and directions in which it slides are pinned. That can leave one cell's modulus a fifth too high. The moduli are Voigt's averages, an upper bound. Neighbours are counted within 0.4 Å of the sum of their covalent radii but not across four-membered rings, and their means are over the atoms other than hydrogen. The mean bond length averages each kind of bond's median, and leaves out bonds to hydrogen. The formation energy is from the elements' crystals and molecules, whose runs had their own cutoff and k-meshes, with no correction. The electrons' responses are plain r²SCAN's. The spectrum is of independent electrons on a finer mesh, with the empty bands raised by HSE06's shift. The index is at 633 nm, from ε∞ in a finite field, with that spectrum's dispersion. A defect's absorption can pull a cell's index below √ε∞.", "check_against_measurements": {"summary": "Against measurements on deposited films, at their measured densities, this method's mean error, and its root-mean-square error in a change, were: Young's modulus 15% high and 31% (9 cases, and 4 with no value); index 31% high and 76% (10 cases, and 7 with no value); dielectric constant κ 4% low and 23% (13 cases, and 1 with no value). Over amorphous materials of all sorts, they were 1% high and 2% for 50 bond lengths, and 1% high and 13% for 53 coordination numbers. The index did no better than predicting no change. No formation energy or thermal conductivity was compared.", "properties": {"Young's modulus": {"bar": "missed, with an error in a change of 31%, against a bar of 22% and 143% for predicting no change", "least_change_taken_as_resolved": "37%"}, "dielectric constant κ": {"bar": "missed, with an error in a change of 23%, against a bar of 15% and 40% for predicting no change", "least_change_taken_as_resolved": "27%"}, "mean bond length": {"bar": "missed, with an error in a change of 2.7% among films, against a bar of 2% and 22% for predicting no change", "least_change_taken_as_resolved": "4%"}, "mean coordination number": {"bar": "missed, with an error in a change of 13% (15% among films), against a bar of 10% and 69% for predicting no change", "least_change_taken_as_resolved": "17%"}}, "failed": {"refractive index": "an error in a change of 76%, against a bar of 3.5% and 18% for predicting no change"}}, "doubts": ["Its gap in r²SCAN is under 0.25 eV on the spectrum's finer mesh, and defect levels often inflate such a cell's ε∞, which here is 14.5."], "atoms_in_the_cell": {"B": 75, "N": 25}, "density_g_per_cm3": 3.126, "youngs_modulus_gpa": 593.391, "mean_coordination": 4.98, "mean_bond_length_angstrom": 1.674, "formation_energy_ev_per_atom": -0.248, "pressure_gpa": 22.906, "bulk_modulus_gpa": 348.327, "shear_modulus_gpa": 243.978, "electronic_dielectric_constant": 14.501, "hse06_gap_between_levels_at_gamma_ev": 0.934, "failures": [], "structure_from_the_learned_potential": {"cubic_cell_side_angstrom": 8.512, "positions_angstrom": {"B": [[7.711, 0.916, 8.114], [7.455, 2.307, 1.43], [4.111, 8.392, 0.917], [0.785, 3.783, 5.937], [8.263, 2.964, 3.019], [2.257, 0.938, 7.041], [4.361, 0.841, 5.594], [5.641, 6.607, 8.44], [2.292, 4.325, 5.264], [0.223, 7.798, 0.038], [8.086, 3.074, 4.822], [0.156, 8.128, 2.075], [0.489, 3.708, 7.718], [6.161, 0.734, 3.703], [3.641, 6.201, 1.927], [1.12, 6.561, 6.565], [6.649, 7.009, 5.816], [0.207, 5.894, 3.885], [1.894, 8.431, 5.065], [6.883, 6.227, 7.25], [3.55, 7.402, 6.637], [5.337, 4.392, 4.77], [4.376, 5.407, 0.197], [5.523, 5.285, 7.431], [2.922, 5.3, 7.756], [1.263, 2.356, 1.508], [5.38, 5.257, 3.42], [4.885, 4.214, 1.327], [1.903, 8.055, 8.136], [1.503, 5.019, 1.574], [0.761, 1.97, 5.936], [7.458, 3.607, 0.091], [7.151, 5.243, 1.569], [6.448, 0.987, 0.996], [4.543, 5.192, 6.0], [1.291, 7.023, 3.001], [5.829, 7.288, 2.387], [0.117, 5.195, 6.681], [2.692, 2.077, 4.229], [0.669, 0.372, 7.12], [1.336, 3.729, 2.739], [8.4, 6.279, 7.926], [4.631, 7.972, 7.9], [6.574, 3.107, 2.625], [0.073, 4.907, 2.492], [3.058, 6.233, 4.41], [7.294, 7.954, 0.946], [5.242, 7.221, 4.841], [0.131, 1.532, 3.998], [6.379, 2.884, 7.102], [2.118, 1.062, 1.909], [3.714, 2.983, 6.66], [4.991, 2.87, 4.501], [7.92, 7.84, 5.12], [0.087, 4.966, 0.461], [3.675, 4.026, 3.364], [5.53, 3.944, 8.352], [7.505, 1.678, 5.741], [7.128, 0.27, 2.33], [8.02, 4.751, 5.085], [6.469, 5.237, 5.895], [0.106, 2.265, 0.164], [6.574, 3.461, 5.499], [3.713, 8.353, 3.355], [1.178, 5.474, 5.241], [4.39, 1.975, 2.27], [0.222, 1.298, 2.356], [5.825, 7.629, 7.001], [1.824, 4.435, 0.062], [2.435, 3.559, 1.403], [1.555, 7.572, 1.259], [7.233, 6.37, 4.435], [4.447, 1.624, 8.126], [1.855, 2.757, 8.495], [5.393, 0.716, 6.912]], "N": [[3.295, 4.398, 6.408], [6.515, 6.664, 1.179], [4.879, 1.229, 1.027], [2.116, 6.333, 1.8], [2.923, 2.053, 7.69], [3.845, 3.383, 1.975], [1.445, 1.347, 4.709], [3.041, 0.172, 6.03], [5.988, 6.569, 3.644], [4.951, 2.886, 7.514], [4.053, 6.521, 5.482], [7.464, 0.691, 4.614], [3.804, 5.483, 3.24], [2.408, 6.764, 7.37], [6.789, 1.415, 7.022], [2.424, 7.56, 3.926], [5.597, 2.148, 3.298], [4.357, 7.565, 2.145], [3.188, 1.231, 2.963], [2.583, 0.09, 0.893], [2.388, 3.535, 3.922], [0.689, 7.885, 5.895], [3.882, 2.216, 5.26], [6.03, 4.473, 2.267], [4.886, 0.069, 4.358]]}}, "structure_relaxed_by_dft": {"cubic_cell_side_angstrom": 8.512, "positions_angstrom": {"B": [[7.691, 0.931, 8.192], [7.47, 2.29, 1.3], [4.105, 8.358, 0.909], [0.796, 3.81, 5.942], [8.311, 2.923, 3.007], [2.265, 0.957, 7.033], [4.366, 0.833, 5.598], [5.67, 6.603, 8.417], [2.301, 4.34, 5.262], [0.205, 7.834, 0.081], [8.132, 3.076, 4.834], [0.166, 8.12, 2.048], [0.463, 3.748, 7.692], [6.136, 0.718, 3.7], [3.663, 6.16, 1.961], [1.104, 6.561, 6.56], [6.643, 7.036, 5.81], [0.211, 5.948, 3.902], [1.888, 8.421, 5.084], [6.893, 6.244, 7.25], [3.55, 7.387, 6.655], [5.345, 4.382, 4.804], [4.383, 5.41, 0.164], [5.5, 5.303, 7.372], [2.923, 5.275, 7.753], [1.228, 2.384, 1.554], [5.418, 5.206, 3.451], [4.861, 4.26, 1.341], [1.872, 8.002, 8.162], [1.499, 5.019, 1.574], [0.773, 2.045, 5.887], [7.437, 3.675, 0.116], [7.159, 5.201, 1.532], [6.419, 0.97, 1.061], [4.543, 5.156, 5.992], [1.324, 6.973, 3.012], [5.81, 7.234, 2.374], [8.495, 5.23, 6.701], [2.697, 2.073, 4.219], [0.684, 0.395, 7.158], [1.332, 3.766, 2.762], [8.395, 6.328, 7.954], [4.654, 7.957, 7.911], [6.571, 3.056, 2.554], [0.051, 4.969, 2.492], [3.067, 6.212, 4.44], [7.284, 7.888, 0.979], [5.252, 7.204, 4.849], [0.116, 1.51, 4.0], [6.382, 2.932, 7.113], [2.145, 1.094, 1.873], [3.72, 2.988, 6.636], [4.997, 2.871, 4.472], [7.931, 7.87, 5.122], [0.111, 5.001, 0.447], [3.688, 4.001, 3.373], [5.509, 3.985, 8.34], [7.432, 1.744, 5.748], [7.107, 0.204, 2.369], [8.055, 4.762, 5.05], [6.662, 5.284, 5.88], [0.131, 2.314, 0.114], [6.575, 3.377, 5.468], [3.714, 8.34, 3.353], [1.209, 5.521, 5.227], [4.389, 1.974, 2.25], [0.186, 1.266, 2.323], [5.844, 7.645, 6.995], [1.797, 4.448, 0.061], [2.41, 3.574, 1.411], [1.582, 7.544, 1.295], [7.204, 6.383, 4.435], [4.452, 1.62, 8.112], [1.814, 2.772, 8.476], [5.419, 0.714, 6.906]], "N": [[3.272, 4.39, 6.414], [6.503, 6.624, 1.184], [4.867, 1.212, 1.023], [2.16, 6.313, 1.811], [2.898, 2.061, 7.684], [3.833, 3.389, 1.966], [1.447, 1.331, 4.687], [3.028, 0.17, 6.051], [5.98, 6.544, 3.624], [4.951, 2.885, 7.51], [4.056, 6.515, 5.49], [7.439, 0.713, 4.63], [3.826, 5.458, 3.273], [2.392, 6.761, 7.381], [6.809, 1.431, 7.072], [2.427, 7.544, 3.942], [5.592, 2.132, 3.271], [4.349, 7.541, 2.147], [3.194, 1.229, 2.948], [2.581, 0.079, 0.881], [2.391, 3.535, 3.934], [0.67, 7.904, 5.932], [3.893, 2.203, 5.243], [6.033, 4.422, 2.255], [4.875, 0.054, 4.353]]}}, "run_times": ["melt and quenches on learned NEPs in LAMMPS, and an anneal on PET-MAD-S 1.6, 6 runs (100 atoms): 7,734 to 8,811 s each on 4 vCPUs (AMD EPYC).", "r²SCAN+rVV10 relaxation in VASP, 6 runs (100 atoms): 366 to 1,124 s each on 16 vCPUs (AMD EPYC, Intel Xeon).", "r²SCAN response to a field in VASP, 3 runs (100 atoms): 673 to 2,866 s each on 16 vCPUs (AMD EPYC).", "a step, with no result: 1,970 s on 16 vCPUs (Intel Xeon).", "r²SCAN+rVV10 force constants in VASP, 3 runs (100 atoms): 279 to 339 s each on 16 vCPUs (Intel Xeon).", "r²SCAN+rVV10 elastic constants in VASP, 5 runs (100 atoms): 604 to 1,327 s each on 16 vCPUs (AMD EPYC).", "HSE06 levels in VASP, 3 runs (100 atoms): 51 to 99 s each on 16 vCPUs (AMD EPYC).", "r²SCAN optical spectrum in VASP, 3 runs (100 atoms): 130 to 343 s each on 16 vCPUs (AMD EPYC, Intel Xeon)."]}